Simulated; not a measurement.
{"formula": "Ca5As3", "space_group": "P6_3/mcm", "property": "vacancy", "of": {"defect": "Ca vacancy", "site": ["Ca", "4d", "1/3", "2/3", 0], "charge": 0}, "method": {"name": "r²SCAN+rVV10 supercell, relaxed in a fixed cell", "program": "dft", "known_error": "In 25 pure metals the vacancy's energy was 0.3 eV from the measured one on average and up to 1.1 eV off; no alloy or metallic compound was checked, and of magnetic compounds only two oxides, whose O vacancies were 0.3 and 0.9 eV too high."}, "notes": ["It is in a ferromagnetic supercell of 48 atoms that repeats every 10.8 Å.", "In the compound the chemical potential of Ca is at most its element's, and wherever it is lower, the vacancy costs less by as much.", "An element's sites are numbered in the order in which the structure lists them."], "caution": "Some of these results are doubtful; see the notes after them.", "structure": {"cell": {"a": 8.458, "c": 6.722}, "sites": [["Ca", "4d", "1/3", "2/3", 0], ["Ca", "6g", 0.2538, 0, 0.25], ["As", "6g", 0.6106, 0, 0.25]], "relaxed_in": "r²SCAN+rVV10", "starting_structure": "a calculated one from the Materials Project"}, "values": {"formation_energy_with_its_atom_put_in_its_element_eV": 1.5, "the_same_with_no_atom_moved_eV": 2.84, "element_as": "fcc Ca (space group Fm-3m)", "change_of_net_moment_muB": -1.7}, "ground_state": {"method": "r²SCAN+rVV10", "program": "dft", "energy_above_hull_meV_per_atom": 0, "magnetic_order": "ferromagnetic", "kind_of_order_is_decided_in_this_method": false}, "notes_on_the_results": {"notes": ["Of the sites that DFT relaxed, the cheapest is Ca1.", "Relaxing moves the nearest atoms: 6 As by 0.11 Å outwards; 8 Ca by 0.26 Å inwards. The distances that shorten by 0.4 Å or more, to under 3.6 Å, are 3 Ca–Ca from 3.99 to 3.59 Å.", "The defect shifts the Fermi level of so small a cell, so the energy can lie 0.5 eV above a lone defect's.", "A learned potential (PET-OMat) gave DFT its first guesses, and found no other low minimum by pushing the atoms around this vacancy. From the undistorted crystal, DFT reached the same energy. Also relaxed: Ca2, 0.33 eV higher (its largest move is Ca's 0.36 Å). That comparison is only on the relaxation's coarser k-points.", "The remaining notes are on the crystal's structure and ground state.", "The magnetic order is undecided, since a rougher run with opposed spins, which are slight within the atomic spheres, ended near or below parallel spins and wasn't followed up. DFT often gives a metal weak moments that the real one lacks, so this one's may not be real."]}, "run_times": {"this_property": ["The learned potential PET-OMat, relaxations of a supercell with a vacancy (47 atoms, 2 defect positions): 60 s on 16 vCPUs (AMD EPYC).", "r²SCAN+rVV10 relaxation in a fixed cell, 5 runs (3×3×3 k-mesh, spin-polarised): from 72 s (48 atoms, 4 steps) to 3.5 min (47 atoms, 7 steps) on 16 vCPUs (AMD EPYC), summing to 10 min.", "r²SCAN+rVV10 single point, 5 runs (spin-polarised): from 6 s (16 atoms, 81 k-points) to 1.9 min (16 atoms, 336 k-points) on 16 vCPUs (AMD EPYC), summing to 6.1 min.", "Together these used 4.6 vCPU-hours.", "Its runs, timed or not, include those on the perfect crystal, but not any shared ones behind its element's energy."]}}